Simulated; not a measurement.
{"material": "amorphous SiO₂/largely crystalline HfO₂ with an oxide layer of 75% Ti and 25% In", "family": "dipole layers between amorphous silica and largely crystalline hafnia", "design": {"dopant": "In", "codopant": "Ti", "share": 75}, "added_cations_1e14_per_cm2": {"In": 1.81, "Ti": 5.44}, "method": "Learned potentials made this structure. NEP89 quenched the two films, and PET-MAD relaxed them, and then, with every mass set to 25 u, melted the middle of the stack at 5000 K, held it at 3200 K for 4.5 ps, cooled it to 1400 K in 9 ps and then to 100 K, and relaxed it. r²SCAN at 500 eV (PAW, Γ point, dipole correction) then relaxed it for up to 12 steps, towards 0.12 eV/Å. Atoms tagged 0 stayed where the potentials put them, and those tagged 2 moved as one body. The undoped stacks' and crystalline oxides' values were calculated beforehand in the DFT code, with the same PAW files. A threshold shift is the vacuum step of a blank, which is the same stack with a layer of HfO₂, less this stack's.", "check_against_measurements": "This method missed its check: for six elements, differences between mean shifts were 0.32 V off, where 0.25 was allowed and predicting no change gives 0.44. That supports a large change's direction, and not its size. The other quantities are unchecked. No measured shift was compared for In. Measured with Ti alone, in other stacks: about +0.25 V for 1 nm of its oxide (Maeng et al., Applied Physics Letters 96, 082905, 2010).", "limits": "There is no silicon channel, gate metal or fixed charge, and the layer was put at the interface by hand. The potentials have no explicit long-range electrostatics. PET-MAD's energies favour large dipoles more than r²SCAN's do, so it probably exaggerates differences between layers. The slab's free faces can set its gap. The melt's height is fixed by an assumed volume for each oxide, which the added thickness mostly repeats.", "note": "This is one small glass. Its step scatters from glass to glass by 0.6 to 1.2 V, depending on the layer, so only the mean of many is a prediction. A state's shares are as the DFT code divides it among the atoms, and another division would give other shares.", "zero_of_the_shifts": "The blank only adds HfO₂ to HfO₂, which should shift nothing, yet its vacuum step lies 0.26 ± 0.05 V from that of the stack with no layer, for an unknown cause. So the zero of these shifts is unsure by about that much, and those from the blank were mostly more negative than the measured ones. This layer's mean shift is negative from the blank and positive from the stack with no layer, so the calculation doesn't show which way it moves a threshold.", "threshold_shift_of_all_cells_V": {"mean": -0.133, "standard_error": 0.06, "cells": 127, "mean_from_the_stack_with_no_layer": 0.128}, "r2SCAN": {"vacuum_step_hafnia_less_silica_eV": -1.873, "slab_gap_eV": 3.21, "highest_filled_state_shares": {"Si": 0.0, "O": 0.94, "Hf": 0.05, "Ti": 0.0, "In": 0.0}, "lowest_empty_state_shares": {"Si": 0.0, "O": 0.21, "Hf": 0.03, "Ti": 0.74, "In": 0.01}, "threshold_shift_V": 0.333, "largest_force_left_eV_per_angstrom": 0.107, "dopants": {"In": {"effective_coordination_number": 4.68, "oxygen_bond_angstrom": 2.116, "share_of_its_oxygens_on_Si": 0.56, "share_of_its_oxygens_on_Hf": 0.22}, "Ti": {"effective_coordination_number": 4.12, "oxygen_bond_angstrom": 1.842, "share_of_its_oxygens_on_Si": 0.38, "share_of_its_oxygens_on_Hf": 0.48}}, "Si_O_Si_bridges": 37, "oxygens_on_one_Si": 22, "O_O_bonds": 0}, "structure_from_the_learned_potentials": {"cell_angstrom": [10.5, 10.5, 30.0], "elements": "Si O Si O O O O Si Si Si O Si Si O O O O O Si O O O Si Si O O Si O O Si Si O Si O O O O O Si O O Si O O O O O Si Si O O O O Si Si O O O O O O Si Si O O O O Si O Si O O O Hf Hf O Hf Hf O Hf Hf O O O O O O O O O Hf Hf Hf O O O O O O O Hf Hf Hf Hf O O O O Hf O O O Hf O O Hf O O O O O Hf O O O O O Hf O O O O Hf O Hf Hf Hf Hf O O O O O Hf O O O O O Ti O Ti Ti In O O Ti Ti O O O In Ti O O O O", "tags": "11111001000011011001110101010110000100111000010100101100000111001011101122211121121121111122211112121112121211111212221211212212111211111211122111111111111111111111111", "positions_angstrom": [[4.225, 8.468, 11.169], [8.375, 7.548, 15.74], [2.029, 4.135, 11.113], [10.039, 2.329, 11.046], [7.3, 0.55, 10.306], [4.228, 0.771, 6.4], [3.615, 0.023, 8.754], [7.35, 5.484, 10.162], [8.544, 1.323, 6.516], [1.654, 8.799, 7.02], [7.317, 7.693, 6.497], [6.32, 3.353, 6.552], [8.935, 7.994, 14.267], [5.193, 2.055, 10.273], [10.498, 6.438, 8.941], [7.987, 3.844, 12.574], [8.213, 9.395, 13.849], [3.289, 8.769, 6.851], [4.272, 9.977, 7.369], [5.159, 9.77, 10.869], [2.44, 2.997, 12.14], [6.472, 5.896, 11.462], [1.027, 1.058, 6.231], [5.893, 3.261, 9.484], [3.034, 5.487, 8.417], [5.077, 4.657, 9.511], [7.544, 6.204, 7.14], [0.067, 7.951, 11.595], [8.376, 9.32, 8.38], [5.052, 2.235, 16.658], [5.9, 2.101, 13.904], [3.107, 3.1, 7.526], [0.102, 6.146, 7.361], [7.594, 2.522, 5.967], [7.888, 10.376, 6.1], [3.964, 1.62, 17.767], [9.104, 5.886, 6.832], [1.35, 9.315, 8.562], [0.522, 0.976, 16.514], [9.802, 10.425, 10.261], [8.882, 5.555, 10.778], [2.081, 4.222, 8.061], [1.308, 1.248, 7.837], [0.946, 4.78, 7.054], [2.177, 1.953, 5.453], [1.71, 0.878, 10.377], [8.712, 1.345, 8.16], [5.827, 0.739, 11.014], [7.343, 9.203, 7.1], [6.665, 4.953, 6.559], [5.891, 3.705, 13.882], [1.139, 9.95, 5.973], [5.577, 1.232, 12.55], [3.937, 5.784, 9.73], [8.544, 0.18, 9.284], [5.803, 9.532, 7.492], [6.145, 2.661, 8.03], [0.892, 7.412, 6.712], [7.179, 6.339, 8.718], [7.23, 1.28, 14.374], [1.621, 3.725, 9.569], [7.176, 10.213, 14.792], [2.012, 0.276, 8.948], [4.918, 3.121, 5.715], [3.108, 5.348, 11.052], [10.025, 1.533, 5.871], [0.663, 0.463, 12.651], [0.272, 0.892, 11.122], [7.339, 3.858, 9.919], [3.613, 2.255, 6.226], [4.388, 7.328, 9.971], [0.049, 8.37, 14.454], [2.046, 9.64, 22.698], [9.052, 7.968, 23.828], [0.312, 5.532, 22.22], [4.309, 8.828, 19.941], [8.993, 2.655, 21.669], [7.488, 8.863, 17.817], [9.061, 4.542, 22.726], [3.848, 3.622, 18.869], [5.608, 7.11, 19.82], [7.302, 6.723, 23.956], [2.255, 10.176, 19.434], [7.332, 1.17, 21.343], [5.55, 1.576, 23.403], [5.756, 6.495, 14.787], [7.342, 6.011, 20.295], [4.714, 7.822, 12.61], [0.634, 1.685, 18.002], [2.786, 8.539, 14.667], [3.793, 0.24, 23.235], [7.294, 0.24, 23.247], [5.549, 7.976, 23.822], [2.127, 2.688, 19.688], [3.819, 1.1, 21.368], [7.574, 10.13, 16.332], [3.884, 3.726, 21.098], [3.804, 9.162, 24.538], [0.419, 9.901, 17.028], [9.052, 1.572, 23.419], [0.221, 0.098, 19.389], [6.995, 5.405, 13.347], [1.423, 8.304, 16.209], [3.812, 5.535, 22.219], [7.29, 5.286, 17.083], [2.051, 1.576, 23.401], [10.453, 5.66, 20.117], [2.041, 7.069, 22.022], [5.382, 5.766, 16.794], [2.134, 4.597, 18.17], [5.85, 7.574, 17.734], [3.414, 6.21, 16.043], [2.145, 2.697, 21.696], [5.562, 4.549, 22.716], [0.233, 8.623, 20.016], [0.291, 0.238, 23.246], [5.543, 7.068, 22.016], [3.802, 6.721, 23.959], [6.068, 10.374, 18.668], [0.298, 9.158, 24.547], [5.44, 2.246, 19.694], [4.226, 0.324, 19.439], [7.292, 9.161, 24.547], [3.648, 6.416, 20.377], [2.061, 4.546, 22.717], [0.302, 6.717, 23.965], [7.309, 3.639, 21.284], [7.317, 5.532, 22.218], [0.337, 3.52, 21.28], [7.348, 8.402, 19.835], [2.704, 8.866, 11.394], [5.551, 9.641, 22.686], [7.326, 1.447, 18.935], [1.43, 3.862, 15.376], [0.34, 3.666, 19.043], [9.085, 7.31, 20.002], [5.63, 2.686, 21.71], [2.048, 7.972, 23.827], [4.822, 1.732, 15.135], [0.594, 6.487, 16.212], [0.25, 0.941, 21.282], [9.055, 7.065, 22.02], [9.046, 9.636, 22.701], [2.373, 8.073, 19.915], [10.315, 3.199, 13.567], [5.7, 9.423, 14.668], [8.747, 4.824, 15.045], [0.698, 4.982, 11.665], [6.572, 2.172, 17.234], [1.94, 5.262, 16.452], [9.763, 1.8, 15.866], [4.651, 7.995, 14.362], [9.587, 3.794, 11.976], [1.65, 2.14, 13.783], [1.716, 0.946, 15.419], [9.111, 2.564, 19.555], [8.857, 5.93, 16.658], [10.453, 6.488, 10.732], [8.755, 10.442, 18.776], [8.97, 7.334, 18.033], [10.024, 4.364, 17.288], [1.359, 8.959, 12.903], [9.99, 3.56, 15.412], [5.063, 5.281, 18.783], [2.198, 7.804, 17.987], [8.483, 6.804, 13.287], [4.54, 3.804, 16.822]]}, "structure_after_r2SCAN": {"cell_angstrom": [10.5, 10.5, 30.0], "elements": "Si O Si O O O O Si Si Si O Si Si O O O O O Si O O O Si Si O O Si O O Si Si O Si O O O O O Si O O Si O O O O O Si Si O O O O Si Si O O O O O O Si Si O O O O Si O Si O O O Hf Hf O Hf Hf O Hf Hf O O O O O O O O O Hf Hf Hf O O O O O O O Hf Hf Hf Hf O O O O Hf O O O Hf O O Hf O O O O O Hf O O O O O Hf O O O O Hf O Hf Hf Hf Hf O O O O O Hf O O O O O Ti O Ti Ti In O O Ti Ti O O O In Ti O O O O", "tags": "11111001000011011001110101010110000100111000010100101100000111001011101122211121121121111122211112121112121211111212221211212212111211111211122111111111111111111111111", "positions_angstrom": [[4.209, 8.477, 11.123], [8.267, 7.442, 15.66], [1.996, 4.133, 11.117], [10.025, 2.336, 11.008], [7.301, 0.548, 10.298], [4.228, 0.771, 6.4], [3.615, 0.023, 8.754], [7.318, 5.482, 10.152], [8.544, 1.323, 6.516], [1.654, 8.799, 7.02], [7.317, 7.693, 6.497], [6.32, 3.353, 6.552], [8.857, 7.94, 14.215], [5.187, 2.05, 10.261], [10.498, 6.438, 8.941], [7.897, 3.806, 12.514], [8.144, 9.357, 13.834], [3.289, 8.769, 6.851], [4.272, 9.977, 7.369], [5.157, 9.762, 10.831], [2.4, 3.005, 12.162], [6.412, 5.862, 11.443], [1.027, 1.058, 6.231], [5.884, 3.26, 9.479], [3.034, 5.487, 8.417], [5.06, 4.648, 9.514], [7.544, 6.204, 7.14], [0.05, 7.95, 11.588], [8.376, 9.32, 8.38], [4.857, 2.086, 16.599], [5.827, 2.052, 13.894], [3.107, 3.1, 7.526], [0.102, 6.146, 7.361], [7.594, 2.522, 5.967], [7.888, 10.376, 6.1], [3.771, 1.438, 17.681], [9.104, 5.886, 6.832], [1.35, 9.315, 8.562], [0.389, 0.824, 16.442], [9.798, 10.416, 10.256], [8.843, 5.564, 10.777], [2.081, 4.222, 8.061], [1.308, 1.248, 7.837], [0.946, 4.78, 7.054], [2.177, 1.953, 5.453], [1.7, 0.89, 10.373], [8.712, 1.345, 8.16], [5.822, 0.729, 10.984], [7.343, 9.203, 7.1], [6.665, 4.953, 6.559], [5.838, 3.658, 13.923], [1.139, 9.95, 5.973], [5.57, 1.209, 12.52], [3.923, 5.778, 9.732], [8.544, 0.18, 9.284], [5.803, 9.532, 7.492], [6.145, 2.661, 8.03], [0.892, 7.412, 6.712], [7.179, 6.339, 8.718], [7.14, 1.239, 14.412], [1.615, 3.729, 9.567], [7.113, 10.164, 14.791], [2.012, 0.276, 8.948], [4.918, 3.121, 5.715], [3.085, 5.342, 11.054], [10.025, 1.533, 5.871], [0.63, 0.452, 12.63], [0.256, 0.899, 11.102], [7.332, 3.856, 9.901], [3.613, 2.255, 6.226], [4.358, 7.328, 9.943], [-0.026, 8.3, 14.408], [1.833, 9.452, 22.628], [8.839, 7.781, 23.758], [0.1, 5.344, 22.15], [4.102, 8.654, 19.894], [8.789, 2.471, 21.602], [7.265, 8.722, 17.773], [8.849, 4.355, 22.656], [3.656, 3.47, 18.815], [5.405, 6.934, 19.748], [7.09, 6.536, 23.886], [2.055, 10.001, 19.363], [7.117, 0.987, 21.276], [5.337, 1.388, 23.333], [5.588, 6.439, 14.748], [7.138, 5.835, 20.23], [4.722, 7.809, 12.544], [0.421, 1.535, 17.933], [2.73, 8.421, 14.623], [3.58, 0.053, 23.165], [7.081, 0.052, 23.177], [5.337, 7.789, 23.752], [1.938, 2.492, 19.621], [3.618, 0.906, 21.304], [7.498, 10.031, 16.33], [3.671, 3.542, 21.038], [3.592, 8.975, 24.468], [0.294, 9.752, 16.965], [8.84, 1.385, 23.349], [0.022, -0.077, 19.312], [6.919, 5.361, 13.324], [1.316, 8.166, 16.136], [3.6, 5.347, 22.149], [7.093, 5.145, 16.928], [1.839, 1.389, 23.331], [10.244, 5.496, 20.062], [1.828, 6.882, 21.952], [5.182, 5.616, 16.711], [1.929, 4.444, 18.165], [5.64, 7.42, 17.669], [3.202, 6.024, 16.039], [1.931, 2.506, 21.623], [5.35, 4.361, 22.646], [0.035, 8.46, 19.963], [0.079, 0.051, 23.176], [5.33, 6.881, 21.946], [3.589, 6.534, 23.889], [5.87, 10.196, 18.603], [0.085, 8.971, 24.477], [5.227, 2.066, 19.633], [4.011, 0.142, 19.369], [7.079, 8.974, 24.477], [3.437, 6.228, 20.308], [1.849, 4.359, 22.647], [0.09, 6.53, 23.895], [7.097, 3.448, 21.219], [7.105, 5.345, 22.148], [0.128, 3.342, 21.208], [7.143, 8.235, 19.79], [2.697, 8.891, 11.375], [5.338, 9.454, 22.616], [7.123, 1.28, 18.884], [1.27, 3.696, 15.384], [0.144, 3.49, 18.972], [8.885, 7.155, 19.94], [5.418, 2.499, 21.648], [1.836, 7.784, 23.757], [4.673, 1.648, 15.047], [0.418, 6.382, 16.167], [0.042, 0.764, 21.214], [8.842, 6.878, 21.95], [8.833, 9.448, 22.631], [2.169, 7.901, 19.86], [10.239, 3.127, 13.517], [5.63, 9.403, 14.648], [8.648, 4.753, 14.943], [0.656, 4.967, 11.662], [6.368, 2.016, 17.192], [1.723, 5.125, 16.45], [9.648, 1.639, 15.756], [4.596, 7.978, 14.288], [9.518, 3.787, 11.944], [1.597, 2.091, 13.781], [1.619, 0.813, 15.387], [8.898, 2.396, 19.487], [8.682, 5.815, 16.577], [10.419, 6.482, 10.731], [8.559, 10.261, 18.751], [8.728, 7.16, 17.984], [9.844, 4.236, 17.218], [1.334, 8.949, 12.878], [9.829, 3.421, 15.341], [4.881, 5.122, 18.708], [2.025, 7.649, 17.937], [8.401, 6.769, 13.216], [4.349, 3.646, 16.782]]}, "run_times": ["melt and quench of 2 cells with the learned potential PET-MAD, 64 runs (167 atoms): 2,274 to 6,223 s each on 4 vCPUs (AMD EPYC, Intel Xeon).", "r²SCAN relaxation, 128 runs (167 atoms): 106 to 886 s each on 16 vCPUs (AMD EPYC, Intel Xeon).", "HSE06 single point, 4 runs (167 atoms): 436 to 831 s each on 16 vCPUs (AMD EPYC, Intel Xeon)."]}